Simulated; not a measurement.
{"formula": "Cu2RuCl6", "space_group": "R-3", "property": "orbital make-up of the electronic states", "method": {"name": "r²SCAN+rVV10, with Löwdin's projections of the states", "program": "our DFT code", "known_error": "In our tests on 61 crystals, our DFT code and VASP agreed within 0.05 eV on a centre and 1 point on a share nine times in ten, but another choice of orbitals often changes a share by 10 to 60% of itself, and typically moves a centre by 0.1 eV, or by 0.3 for an early metal's d and 0.7 for a metal's p."}, "notes": ["Our DFT code projects the states on free atoms' orbitals, made orthogonal by Löwdin's method, and our own script averages over energy, so counts and shares are approximate.", "A shell's centre is the mean energy of the middle 80% of its filled states, over all its element's atoms, and its marks are the means around their 10% and 90% points. Its count includes its share of the bonds, so a formally empty shell has one too.", "Energies are from the Fermi level, and states are counted down to −12 eV, or −17 for Cl 3p. A shell may have gaps between its marks, so its centre is a mean and needn't be a level. Weight in a distant band can pull a mark far out, and the centre too.", "Densities of states are of both spins, and are converged to about 5%, except beside narrow peaks and in dips. Those at the Fermi level are averaged over about 0.1 eV, so beside a steep edge they take in its tail.", "The rest of the states lies in shells that aren't named, such as most elements' outer s, or in no orbital, as between the atoms. Most metals' empty p shells aren't projected on, so their neighbours' counts and shares take in part of that weight.", "The remaining notes are on the crystal's structure and ground state.", "r²SCAN binds monovalent Cu in halides too weakly against divalent Cu and the metal, by 0.3 to 0.5 eV for each Cu atom in our tests against measurement. So it makes the real CuCl, CuBr and CuI unstable, and halides with less Cu too stable.", "Without a U, r²SCAN+rVV10 can turn an insulating oxide or halide with moments into a metal.", "r²SCAN+rVV10 can give a metal moments that are too large, or that the real one lacks, and can choose the wrong order."], "caution": "The crystal's structure or ground state is in some doubt; see the notes after the results.", "values": {"filled_shells": {"Cu 3d": {"electrons_per_atom": 9.6, "centre_eV": -1.3, "lower_mark_eV": -3.6, "upper_mark_eV": -0.5}, "Ru 4d": {"electrons_per_atom": 6.5, "centre_eV": -2.88, "lower_mark_eV": -5.7, "upper_mark_eV": -0.4}, "Cl 3p": {"electrons_per_atom": 5.4, "centre_eV": -3.79, "lower_mark_eV": -5.7, "upper_mark_eV": -1.3}}, "states_at_the_fermi_level_per_eV_per_atom": 0.52, "mean_states_per_eV_per_atom_in_ranges_from_the_fermi_level": {"−1.5 to 0 eV": 1.58, "−0.3 to 0 eV": 0.41, "0 to 0.3 eV": 0.45, "0 to 1.5 eV": 0.15}, "shares_at_the_fermi_level_percent": {"Ru 4d": 48, "Cl 3p": 27, "Cu 3d": 22, "the rest": 3}, "states_at_the_fermi_level_per_eV_per_atom_of_its_element": {"Cu 3d": 0.53, "Ru 4d": 2.25, "Cl 3p": 0.21}}, "structure": {"cell": {"a": 6.137, "c": 17.032}, "sites": [["Cu", "6c", 0, 0, 0.2534], ["Ru", "3a", 0, 0, 0], ["Cl", "18f", -0.0188, 0.3002, 0.9194]], "relaxed_in": "r²SCAN+rVV10", "starting_structure": "a calculated one, made by putting other elements into a structure from the Materials Project or the Crystallography Open Database and relaxing it with the learned potential PET-OMat"}, "ground_state": {"method": "r²SCAN+rVV10", "program": "our DFT code", "energy_above_hull_meV_per_atom": 16, "magnetic_order": "ferromagnetic"}, "notes_on_the_results": {"notes": ["Within 1.5 eV of the Fermi level the density of states, per eV and atom and averaged over about 0.1 eV, is highest (2.95) at −1.20 eV. It stays above half of that from −1.38 to −0.68 eV. Within 1.5 eV of the Fermi level it is lowest (0.000) at +1.15 eV.", "The remaining notes are on the crystal's structure and ground state.", "The Ru ions lie on a symmetry axis and, by a rough count from the net moment, may have their d level partly filled. Uniform strains that split it led to no clearly lower state, but no run started from a Jahn–Teller distortion that alternates from ion to ion. So r²SCAN+rVV10 could have missed a gap that needs such a distortion, or an order of the orbitals or charges.", "The ground state leaves out spin–orbit coupling, which is strong on Ru, and can change or remove the moments, and with them the order and any gap."]}, "run_times": {"this_property": ["Our DFT code, r²SCAN+rVV10 single point with density of states (9 atoms, 7×7×7 k-mesh, 13×13×13 k-mesh for the density of states, spin-polarised): 34 s on 16 vCPUs (AMD EPYC)."]}}